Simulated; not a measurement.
{"formula": "Ca2CrSbO6", "space_group": "P2_1/c", "property": "orbital make-up of the electronic states", "method": {"name": "r²SCAN+U (U = 1 eV on Cr), with Löwdin's projections of the states", "program": "our DFT code", "known_error": "In our tests on eleven compounds of Cr to Ni, VASP's U, which acts on other orbitals than our DFT code's, gave the d states 1 to 9 points more of the valence edge, in one made the lowest empty state another band's, and moved the d states' centre up by up to 0.4 eV and the anion's p down by up to 0.6 in the five where those were compared, while another choice of orbitals often changes a share by 10 to 60% of itself."}, "notes": ["Our DFT code projects the states on free atoms' orbitals, made orthogonal by Löwdin's method, and our own script averages over energy, so counts and shares are approximate.", "A shell's centre is the mean energy of the middle 80% of its filled states, over all its element's atoms, and its marks are the means around their 10% and 90% points. Its count includes its share of the bonds, so a formally empty shell has one too.", "What a shell has below the lowest energy that is counted, as in the 2s bands of N, O and F, is left out, so its count can be short.", "Energies are from the valence-band top, and states are counted down to −12 eV, or −17 for Sb 5s. A shell may have gaps between its marks, so its centre is a mean and needn't be a level. Weight in a distant band can pull a mark far out, and the centre too.", "The U lowers the filled states of the shell that it acts on and raises the empty ones, so these figures depend on its size.", "The shares of the highest filled and the lowest empty state are means over any states that are degenerate with them. Those within 0.3 eV can differ, since a flatter band nearby can outweigh that state.", "The rest of the states lies in shells that aren't named, such as most elements' outer s, or in no orbital, as between the atoms. Most metals' empty p shells aren't projected on, so their neighbours' counts and shares take in part of that weight.", "The empty d shell of Ca is projected on for the shares, and not for the counts.", "The d shell of Ca is wide enough to take in part of the neighbours' states, so its weight in the filled states can be too high.", "These states are calculated without spin–orbit coupling, which would split Sb 5p.", "The remaining notes are on the crystal's structure and ground state.", "In our tests on oxides, the gap in r²SCAN with a U missed measured ones by 0.5 eV on average, and was about as often too wide as too narrow.", "r²SCAN+U can choose the wrong magnetic order, or give one to a crystal that really has none."], "structure": {"cell": {"a": 5.403, "b": 5.518, "c": 9.385, "beta": 124.92}, "sites": [["Ca", "4e", 0.2375, 0.0485, 0.7493], ["Cr", "2a", 0, 0, 0], ["Sb", "2d", 0.5, 0, 0.5], ["O", "4e", 0.1593, 0.2044, 0.4542], ["O", "4e", 0.2506, 0.7074, 0.4528], ["O", "4e", 0.3403, 0.0266, 0.251]], "relaxed_in": "r²SCAN+U (U = 1 eV on Cr)", "starting_structure": "a calculated one from the Open Quantum Materials Database"}, "values": {"filled_shells": {"Cr 3d": {"electrons_per_atom": 4.1, "centre_eV": -2.35, "lower_mark_eV": -5.1, "upper_mark_eV": -0.3}, "Sb 5s": {"electrons_per_atom": 0.6, "centre_eV": -8.76, "lower_mark_eV": -9.0, "upper_mark_eV": -7.9}, "Sb 5p": {"electrons_per_atom": 1.1, "centre_eV": -5.59, "lower_mark_eV": -6.1, "upper_mark_eV": -3.8}, "O 2p": {"electrons_per_atom": 5.2, "centre_eV": -3.05, "lower_mark_eV": -5.8, "upper_mark_eV": -1.5}}, "shares_within_0.3_eV_of_the_valence_band_top_percent": {"Cr 3d": 51, "O 2p": 45, "Ca 3d": 2, "the rest": 2}, "shares_within_0.3_eV_of_the_conduction_band_bottom_percent": {"Cr 3d": 55, "O 2p": 18, "Sb 5s": 12, "Ca 3d": 1, "the rest": 13}, "shares_of_the_highest_filled_state_percent": {"Cr 3d": 49, "O 2p": 47, "Ca 3d": 1, "the rest": 2}, "shares_of_the_lowest_empty_state_percent": {"Cr 3d": 55, "O 2p": 17, "Sb 5s": 13, "Ca 3d": 2, "the rest": 13}, "other_spins_edge_below_the_valence_band_top_eV": 1.3, "other_spins_edge_above_the_conduction_band_bottom_eV": 0.49, "top_and_bottom_have_opposite_spins": false}, "ground_state": {"method": "r²SCAN+U", "program": "our DFT code", "energy_above_hull_meV_per_atom": 0, "magnetic_order": "ferromagnetic"}, "run_times": {"this_property": ["Our DFT code, r²SCAN+U single point with density of states, 2 runs (20 atoms, 100 k-points, 800-point k-mesh for the density of states, spin-polarised): 75 s to 1.9 min each on 16 vCPUs.", "Of these, the runs added for the analysis of the shells used 20 vCPU-minutes.", "Of these, the runs added for the analysis of the band edges used 30 vCPU-minutes."]}}